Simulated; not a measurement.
{"material": "Ag(111) on O-ended PdCoO₂(0001) (delafossite structure)", "family": "metal films on metallic oxides", "design": {"metal": "Ag(111)", "substrate": "PdCoO2(0001):O"}, "interface": "Ag(111) on O-ended PdCoO₂(0001) (delafossite structure)", "metal_structure": "fcc", "model": "A clean film on a clean face, at 0 K. It is strained to a common cell with at least six of its atoms to a layer, and never to a smaller one or a multiple of that, even where the two lattices match, so it usually meets the face at many different sites. The work of adhesion is the work to part them, or twice the metal's surface energy if that is less. The contact angle follows from it by the Young–Dupré equation.", "method": "r²SCAN+rVV10 with PAW at 450 eV, in the DFT code. The learned potential PET-MAD searched for the face's reconstruction and the film's placing, and DFT relaxed the lowest that it found, with the ceramic's lower half held and the film's outer layers rigid. There is no dipole correction. Each material's crystal and surface energy, and an insulator's band edges, were calculated once beforehand, and aren't among this design's timed runs.", "check_against_measurements": {"summary": "No measurement of wetting was found for these crystals, so the values are unchecked. On insulating oxides and halides, the same method's changes were 0.73 J/m² off, against 0.84 for predicting none.", "properties": {}}, "warnings": ["This face's ending names its highest atoms, or an ionic crystal's highest cation, which needn't make up its whole outer plane."], "caution": "Some of these results are doubtful; see the notes after them.", "work_of_adhesion_J_per_m2": 2.48, "work_to_part_J_per_m2": 2.53, "work_to_part_before_sides_relax_J_per_m2": 2.75, "work_to_part_by_PET_MAD_J_per_m2": 1.7, "given_back_as_sides_relax_J_per_m2": {"film": 0.01, "ceramic": 0.2}, "contact_angle_degrees": 0, "metal_surface_energy_J_per_m2": 1.24, "ceramic_surface_energy_mean_of_both_faces_J_per_m2": 2.5, "first_layer_above_highest_ceramic_atom_angstrom": 2.09, "first_layer_to_nearest_ceramic_atom": {"Ag–Pd": {"least_angstrom": 6.04, "mean_angstrom": 6.12, "film_atoms": 7, "film_atoms_near_the_least": 7, "near_means_within_angstrom": 0.35}, "Ag–O": {"least_angstrom": 2.19, "mean_angstrom": 2.31, "film_atoms": 7, "film_atoms_near_the_least": 7, "near_means_within_angstrom": 0.35}, "Ag–Co": {"least_angstrom": 3.12, "mean_angstrom": 3.27, "film_atoms": 7, "film_atoms_near_the_least": 6, "near_means_within_angstrom": 0.35}}, "in_the_top_angstrom_of_a_cell_of_the_bare_face": "1 O and 1 Co", "area_angstrom2": 48.0, "film_principal_strains": [-0.0236, -0.0236], "angle_as_laid_between_film_shortest_in_plane_bond_and_face_shortest_repeat_degrees": 21.8, "k_mesh": [4, 4, 1], "crystals": ["PdCoO₂ is indexed in R-3m, with a = 2.814 Å, c = 17.721 Å, as DFT relaxed it. It started from the Materials Project's entry mp-18919, which PET-MAD relaxed first."], "structure_relaxed_by_PET_MAD": {"cell_angstrom": [[-7.034, 2.437, 0.0], [1.407, -7.31, 0.0], [0.0, 0.0, 30.165]], "elements": ["Pd", "Pd", "Pd", "Pd", "Pd", "Pd", "Pd", "O", "O", "O", "O", "O", "O", "O", "Co", "Co", "Co", "Co", "Co", "Co", "Co", "O", "O", "O", "O", "O", "O", "O", "Pd", "Pd", "Pd", "Pd", "Pd", "Pd", "Pd", "O", "O", "O", "O", "O", "O", "O", "Co", "Co", "Co", "Co", "Co", "Co", "Co", "O", "O", "O", "O", "O", "O", "O", "Ag", "Ag", "Ag", "Ag", "Ag", "Ag", "Ag", "Ag", "Ag", "Ag", "Ag", "Ag", "Ag", "Ag", "Ag", "Ag", "Ag", "Ag", "Ag", "Ag", "Ag", "Ag", "Ag", "Ag", "Ag", "Ag", "Ag", "Ag"], "positions_angstrom": [[-1.404, -4.057, 5.5], [-2.811, -1.62, 5.5], [-4.218, 0.816, 5.5], [-5.625, -1.62, 5.5], [0.003, -1.62, 5.5], [0.003, -6.494, 5.5], [-4.218, -4.057, 5.5], [-1.406, -4.061, 7.548], [-2.813, -1.624, 7.548], [-4.22, 0.813, 7.548], [-5.627, -1.624, 7.548], [0.0, -1.624, 7.548], [0.0, -6.498, 7.548], [-4.22, -4.061, 7.548], [-2.813, -4.873, 8.507], [-4.22, -2.436, 8.507], [-5.627, 0.0, 8.507], [0.0, -4.873, 8.507], [-1.406, -2.436, 8.507], [-2.813, 0.0, 8.507], [-5.627, -4.873, 8.507], [-2.814, -3.249, 9.472], [-4.221, -0.812, 9.472], [-5.627, 1.624, 9.472], [-0.0, -3.249, 9.472], [-1.407, -0.812, 9.472], [-1.407, -5.686, 9.472], [-5.627, -3.249, 9.472], [-2.814, -3.252, 11.47], [-4.223, -0.817, 11.47], [-5.631, 1.621, 11.47], [-0.002, -3.251, 11.472], [-1.407, -0.814, 11.47], [-1.411, -5.687, 11.47], [-5.63, -3.249, 11.47], [-2.814, -3.254, 13.458], [-4.224, -0.821, 13.459], [-5.634, 1.618, 13.459], [-0.004, -3.252, 13.469], [-1.407, -0.812, 13.458], [-1.415, -5.688, 13.458], [-5.633, -3.248, 13.458], [-1.413, -4.065, 14.424], [-2.815, -1.627, 14.411], [-4.227, 0.805, 14.412], [-5.632, -1.629, 14.424], [-0.004, -1.627, 14.425], [-0.008, -6.498, 14.411], [-4.226, -4.064, 14.408], [-2.836, -4.889, 15.382], [-4.204, -2.45, 15.382], [-5.624, -0.006, 15.391], [-0.011, -4.882, 15.389], [-1.412, -2.433, 15.39], [-2.816, -0.005, 15.363], [-5.633, -4.853, 15.381], [-5.799, -3.896, 17.503], [-7.982, -2.138, 17.515], [-10.255, -0.372, 17.498], [-5.405, -1.044, 17.51], [-6.238, -6.669, 17.514], [-8.419, -4.905, 17.566], [-3.572, -5.582, 17.501], [-5.197, -5.379, 19.872], [-7.408, -3.632, 19.901], [-9.616, -1.882, 19.87], [-4.808, -2.584, 19.87], [-7.01, -0.844, 19.896], [-7.817, -6.415, 19.899], [-2.99, -7.107, 19.899], [-4.598, -6.878, 22.312], [-6.808, -5.137, 22.312], [-9.019, -3.397, 22.312], [-4.196, -4.093, 22.312], [-6.406, -2.352, 22.312], [-8.617, -0.612, 22.312], [-3.794, -1.308, 22.312], [-5.804, -3.861, 24.665], [-8.014, -2.12, 24.665], [-10.225, -0.38, 24.665], [-5.402, -1.076, 24.665], [-6.206, -6.646, 24.665], [-8.416, -4.905, 24.665], [-3.593, -5.602, 24.665]]}, "structure_relaxed_by_DFT": {"cell_angstrom": [[-7.034, 2.437, 0.0], [1.407, -7.31, 0.0], [0.0, 0.0, 30.165]], "elements": ["Pd", "Pd", "Pd", "Pd", "Pd", "Pd", "Pd", "O", "O", "O", "O", "O", "O", "O", "Co", "Co", "Co", "Co", "Co", "Co", "Co", "O", "O", "O", "O", "O", "O", "O", "Pd", "Pd", "Pd", "Pd", "Pd", "Pd", "Pd", "O", "O", "O", "O", "O", "O", "O", "Co", "Co", "Co", "Co", "Co", "Co", "Co", "O", "O", "O", "O", "O", "O", "O", "Ag", "Ag", "Ag", "Ag", "Ag", "Ag", "Ag", "Ag", "Ag", "Ag", "Ag", "Ag", "Ag", "Ag", "Ag", "Ag", "Ag", "Ag", "Ag", "Ag", "Ag", "Ag", "Ag", "Ag", "Ag", "Ag", "Ag", "Ag"], "positions_angstrom": [[-1.404, -4.057, 5.5], [-2.811, -1.62, 5.5], [-4.218, 0.816, 5.5], [-5.625, -1.62, 5.5], [0.003, -1.62, 5.5], [0.003, -6.494, 5.5], [-4.218, -4.057, 5.5], [-1.406, -4.061, 7.548], [-2.813, -1.624, 7.548], [-4.22, 0.813, 7.548], [-5.627, -1.624, 7.548], [0.0, -1.624, 7.548], [0.0, -6.498, 7.548], [-4.22, -4.061, 7.548], [-2.813, -4.873, 8.507], [-4.22, -2.436, 8.507], [-5.627, 0.0, 8.507], [0.0, -4.873, 8.507], [-1.406, -2.436, 8.507], [-2.813, 0.0, 8.507], [-5.627, -4.873, 8.507], [-2.814, -3.249, 9.472], [-4.221, -0.812, 9.472], [-5.627, 1.624, 9.472], [0.0, -3.249, 9.472], [-1.407, -0.812, 9.472], [-1.407, -5.686, 9.472], [-5.627, -3.249, 9.472], [-2.81, -3.247, 11.47], [-4.219, -0.812, 11.468], [-5.627, 1.626, 11.47], [0.002, -3.247, 11.471], [-1.402, -0.809, 11.468], [-1.406, -5.682, 11.468], [-5.625, -3.245, 11.469], [-2.806, -3.246, 13.457], [-4.218, -0.812, 13.454], [-5.626, 1.627, 13.456], [0.005, -3.244, 13.461], [-1.397, -0.807, 13.454], [-1.406, -5.677, 13.453], [-5.623, -3.24, 13.456], [-1.402, -4.057, 14.418], [-2.806, -1.619, 14.411], [-4.217, 0.815, 14.41], [-5.622, -1.619, 14.418], [0.004, -1.62, 14.418], [0.004, -6.491, 14.41], [-4.216, -4.056, 14.412], [-2.822, -4.878, 15.395], [-4.201, -2.438, 15.397], [-5.616, 0.002, 15.401], [-0.0, -4.871, 15.398], [-1.402, -2.427, 15.401], [-2.808, 0.005, 15.37], [-5.625, -4.851, 15.395], [-5.781, -3.858, 17.486], [-7.973, -2.106, 17.491], [-10.223, -0.347, 17.478], [-5.384, -1.029, 17.481], [-6.204, -6.632, 17.482], [-8.398, -4.88, 17.561], [-3.556, -5.563, 17.485], [-5.183, -5.358, 19.835], [-7.391, -3.611, 19.865], [-9.603, -1.864, 19.835], [-4.79, -2.564, 19.832], [-6.994, -0.825, 19.849], [-7.801, -6.4, 19.86], [-2.978, -7.086, 19.862], [-4.616, -6.901, 22.242], [-6.826, -5.16, 22.242], [-9.037, -3.42, 22.242], [-4.214, -4.116, 22.242], [-6.424, -2.376, 22.242], [-8.635, -0.635, 22.242], [-3.812, -1.331, 22.242], [-5.822, -3.884, 24.595], [-8.032, -2.144, 24.595], [-10.243, -0.403, 24.595], [-5.42, -1.099, 24.595], [-6.224, -6.669, 24.595], [-8.434, -4.928, 24.595], [-3.611, -5.625, 24.595]]}, "work_of_adhesion_is_capped": "The calculated work to part is larger than the metal's own work of cohesion, so the work of adhesion is the latter. The work to part is the interface's, and a margin of under about 0.1 J/m² doesn't settle which would break first.", "notes_on_the_results": {"known_limit": "There is no Hubbard U, and no spin unless the metal is a magnet, so the oxide's metal ions at the cut face may be poorly described. "}, "run_times": ["search of a film's placings with PET-MAD (84 atoms): 44 s on 16 vCPUs (AMD EPYC).", "r²SCAN+rVV10 relaxation of a slab, 5 runs (28 to 84 atoms): 48 to 327 s each on 16 vCPUs (AMD EPYC, Intel Xeon)."]}